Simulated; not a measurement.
{"fragment": "NH2", "formula": "H2N", "face": "MnP-type RhSi(011)", "about": "Part of a network of reactions for the thermal atomic layer deposition of RhSi on itself. The slab was cut from the crystal at rev-vdW-DF2's lattice (a = 5.570, b = 3.107, c = 6.393 Å), and is 7.0 Å thick, with its lowest 50% of atoms held and Si outermost. In rev-vdW-DF2 it had the lowest surface energy of 38 endings of 9 low-index faces that aren't polar, each in its smallest cell, at chemical potentials midway between those of the film's equilibria with its two neighbouring solids. In rev-vdW-DF2's tests of this slab with Cl, CO and an adatom, a finer k-mesh than the energies' moved an energy of adsorption by up to 0.02 eV (1.2%), and more held layers by 0.05 eV (3.8%), where the percentages are of those energies' mean size. The film is taken to be this form of the crystal, though it may grow in another, or be amorphous.", "method": "Plane-wave PAW DFT. rev-vdW-DF2 made the structures and vibrations, from starts that learned potentials proposed, and r²SCAN+rVV10, optB88-vdW and RPBE are single points on those structures. optB88-vdW is close kin to rev-vdW-DF2, so their agreement shows little, and RPBE has no dispersion, so it binds large fragments too weakly. A star marks what is adsorbed. Each fragment is alone in its cell on a clean face, where a film that grows is crowded and rough. Energies are electronic, with no zero-point energy unless they say so. The slab is Rh48Si48, with its lowest 48 atoms held, in a cell of 1.58 nm² by 22.5 Å, with a dipole correction. Its k-mesh is 2×2 shifted for structures and 2×2 shifted for energies, which are extrapolated from a Gaussian smearing of 0.2 eV. Each energy had a search for lower electronic states. rev-vdW-DF2's also tested for a magnet, and the other methods have spin only where it found one. Free molecules and solids were relaxed in rev-vdW-DF2 too, in cells and meshes of their own, and each method has one cutoff for them and the slab. Atoms count as bonded within 1.22 times the sum of their covalent radii plus 0.1 Å, and hollows of different stacking aren't told apart. Wavenumbers are with the slab held still, so by the reduced mass the stretch of a bond to one of its atoms is too low, by up to about half where that atom is much the lighter.", "search": "The learned potential PET-MAD relaxed 32 starts, which were made by docking it at random sites. It then tried 16 changes to the lowest. Another learned potential relaxed 96 more starts. DFT relaxed 3 of the proposed structures.", "known_errors": ["Against 9 binding energies of H, O and small molecules on Ru, Rh and Ir, derived from measurements, the mean absolute error was 0.33 eV (29% of the mean size) in rev-vdW-DF2, 0.49 (43%) in r²SCAN+rVV10, 0.33 (29%) in optB88-vdW and 0.29 (25%) in RPBE. In rev-vdW-DF2, all of them were too strong. RPBE's error is mostly that of NH₃ and two alkanes, which it binds too weakly or not at all. In rev-vdW-DF2, 7 differences between them of over 0.2 eV (0.61 on average) were 25% off, and 100% had the right sign. So rev-vdW-DF2 missed our pass mark (0.2 eV and 25%, with differences under 50% off and 85% right in sign). Trends between faces are barely tested. No measured case had a halogen, a precursor or a large ligand, or was on Mo or a compound.", "A random 75 early fragments were searched again, about three times as hard and from another seed. In rev-vdW-DF2 that found a state over 0.1 eV lower (3% of a mean formation energy) in 6 of them, by at most 0.8 eV. The larger ones among them had had about 50 to 65 starts on PET-MAD, where later ones have 112."], "formation_energy_eV": {"reaction": "NH3(g) → NH2* + 0.5 H2(g)", "rev-vdW-DF2": -0.89, "r²SCAN+rVV10": -0.99, "optB88-vdW": -0.95, "RPBE": -0.57, "range": "0.42 eV, 49% of their mean size (0.10 eV without RPBE)", "signs": "agree"}, "in_rev-vdW-DF2": {"bonded": "N to 1 Si", "bonds_to_the_slab_Å": {"N1–Si(s)": [1.72]}, "own_bonds_Å": {"N1–H2": 1.02, "N1–H3": 1.02}, "bader_charge_e": -0.72, "bader_charges_e": {"N1": -1.48, "H2": 0.38, "H3": 0.38}, "work_function_eV": {"clean": 4.84, "with_it": 4.63}, "largest_move_of_a_slab_atom_Å": 0.26, "poses_and_their_eV_above_it_on_the_structures_mesh": [["N to 1 Si", 0.0], ["N to 1 Rh and 1 Si", 0.27]], "structure_Å": "N1 0.00 0.00 1.97; H2 0.62 0.63 2.47; H3 -0.39 -0.74 2.55; Si(s) -0.17 0.04 0.26"}, "run_times": ["a search for a fragment's poses with the learned potential PET-MAD (99 atoms): 110 s on 16 vCPUs (AMD EPYC).", "relaxations with a learned potential, and not DFT (99 atoms): 10 s on one shared H100.", "rev-vdW-DF2 relaxation of a slab, 4 runs (96 to 99 atoms): 34 to 549 s each on 16 vCPUs (AMD EPYC, Intel Xeon).", "rev-vdW-DF2 single point on a slab, with a search for lower electronic states, 3 runs (96 to 99 atoms): 20 to 262 s each on 16 vCPUs (AMD EPYC).", "r²SCAN+rVV10 single point on a slab, with a search for lower electronic states, 2 runs (96 to 99 atoms): 98 to 446 s each on 16 vCPUs (AMD EPYC, Intel Xeon).", "optB88-vdW single point on a slab, with a search for lower electronic states, 2 runs (96 to 99 atoms): 34 to 37 s each on 16 vCPUs (AMD EPYC).", "RPBE single point on a slab, with a search for lower electronic states, 2 runs (96 to 99 atoms): 19 to 29 s each on 16 vCPUs (AMD EPYC).", "rev-vdW-DF2 force constants of an adsorbate by finite differences in the DFT code (99 atoms): 436 s on 16 vCPUs (Intel Xeon)."]}